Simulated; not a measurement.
{"film": "amorphous In–Ga–Zn oxide (In:Ga:Zn = 1:2:1)", "defect": "one H in an oxygen vacancy", "method": "Plane-wave PAW DFT in VASP 6.6.1, with the potentials In_d, Ga_d_GW, Zn, O and H, at 450 eV, in a periodic amorphous cell of about 72 metal atoms, made self-consistent at the one k-point (¼, ¼, ¼). Each run begins with a rough one in PBEsol, which in a charged cell gives a BRMIX warning, as it starts from neutral atoms. Every run is a single point at a structure that r²SCAN relaxed in our DFT code, in a cell that a learned potential had quenched. A defect's structure is a minimum from a search about one site. It needn't be the lowest there, nor its charge the stable one. The cell has one defect for about 100 O, and a uniform background cancels any charge. Its O are matched to the perfect film's by the least movement, which also names any vacant site, and a distance from the defect is from the nearest of that site and its H. r²SCAN and LAK are meta-GGAs, and HSE06 is a screened hybrid. A shift is a core electron's binding energy, as XPS sees it, less its element's mean in the perfect cell. An initial-state shift has no hole, and is that of the depth of r²SCAN's 1s level, for the metals too. A shift with the hole comes from the cost in total energy of taking an electron from one atom's O 1s, In 3d, Ga 2p or Zn 2p shell and out of the cell, while the valence electrons relax, without spin, and the atoms and the other core electrons are held. That cost less the 1s level's depth is set against its mean over eight O, or two atoms of that metal, drawn at random from the perfect cell, and the difference is added to the initial-state shift. A defect's cell is aligned with the perfect one on the levels of the half of the atoms that lie furthest from the defect. The atoms described are any hydroxyl's O, the nearest metal to any H on metal and, where electrons are trapped, the nearby metal or pair of metals whose spheres gain most s electrons in r²SCAN. Beside an H, those must also match the metals that hold the electrons in our DFT code. If that leaves no O or no metal, the most changed one is added, which is that within 4 Å whose 1s level the defect moves most, up or down. In, Ga and Zn count as bonded to O within 2.65, 2.35 and 2.5 Å, and to H within 2.45, 2.2 and 2.25, and H to O within 1.3.", "film's_making": "The film is modelled by 8 cubic, periodic and stoichiometric cells of 171 atoms, with no surface and no hydrogen of their own. A learned potential cooled each from a melt, at 10 K/ps from 1,900 to 700 K, at no pressure. r²SCAN relaxed the cells to zero pressure, though a cube keeps a shear stress of about 1 GPa, and aged them: it put a vacancy (neutral, and +2) or a proton at each O, or a hydride beside each metal atom, relaxed, undid that and relaxed again, and kept any form that was over 0.04 eV lower with no O–O or metal–metal bond. A wider search can still find lower ones. A sputtered or ALD film isn't made so, and its structure may differ.", "known_errors": "An initial-state shift can have the wrong sign beside a defect: in our first 450 or so defects, r²SCAN's hole added 0.4 to 1.0 eV at a hydroxyl, and took 0.3 to 1.0 eV from a metal with trapped electrons, 0.2 ± 0.1 from a hydride's metal and 0.1 ± 0.2 from an O beside a vacancy. Beside a charged defect that was alone, with no free carriers, the shifts would be roughly 0.2 eV higher for each positive charge and lower for each negative one, which can be 100% of them, and that isn't added. The few drawn atoms leave the zero of the shifts with a hole unsure by about 0.04 eV, or 8% of a shift of 0.5 eV. In five defects' cells, a cutoff of 600 eV or four k-points moved r²SCAN's shifts by at most 0.01 eV, or 2% of their mean size. Between gases, such shifts were within about 5% of those of PySCF with all electrons, though each metal had only two or three gases. No larger cell was tried, and no second code has repeated a film.", "lab_check": "Against hydroxyls' measured O 1s shifts in eight crystalline hydroxides and oxyhydroxides, r²SCAN's were 14% (0.16 eV) off on average, mostly too small, which passes our bar of 25%. LAK's and HSE06's were 12% off. In amorphous InGaZnO₄, ZnGa₂O₄ and ZnAl₂O₄, seven separations of O 1s from a metal's line, less the same in that metal's own oxide, were 92% (0.23 eV) off in r²SCAN, which misses that bar, though the sources themselves scatter by 0.1 to 0.3 eV. The shifts of metal–metal bonds in GaSe and InSe had the right sign and were 33% too small, but are too few for a test. No shift at a vacancy or a hydride was checked.", "series": "XPS shifts: single H atoms in oxygen vacancies in amorphous In–Ga–Zn oxide (In:Ga:Zn = 1:2:1)", "cell": {"name": "cell 3, site 106", "atoms_with_no_defect": "In18 Ga36 Zn18 O99", "side_Å": 12.83, "film's_density_g/cm³": 5.66}, "charge": "+1", "hydrogen_is": "H on metal", "metals_about_the_vacant_site_in_the_perfect_film": "InGa2Zn", "atoms_within_4_Å_of_the_defect_or_described_below,_by_their_numbers_in_this_cell,_xyz_in_Å": "the vacant site: -0.23 0.22 0.17; H 170: 0.00 0.00 0.00; Ga 22: 1.60 0.01 0.18; In 2: -1.27 -0.05 -1.56; O 122: -2.22 1.54 -0.40; Ga 25: -1.02 2.52 0.75; Zn 68: -1.21 -1.83 1.42; O 133: -0.53 1.72 2.30; O 110: 0.64 -1.54 2.08; O 106: 2.27 0.55 -1.50; O 155: -2.12 -1.78 -0.53; O 125: 2.08 1.06 1.61; O 72: -0.04 -1.55 -2.47; O 73: 2.70 -1.49 0.27; O 103: -2.38 -0.54 2.27; O 120: -0.16 1.18 -2.96; O 138: 0.03 3.35 -0.46; O 107: 0.47 -3.62 0.18; In 12: 1.34 -0.24 -3.40; Ga 48: -1.93 1.04 3.40; In 15: -3.91 0.77 0.85; Ga 20: 1.96 -2.90 1.47; In 8: -0.82 -3.40 -1.51; In 9: 1.28 2.29 3.18", "atoms": [{"line": "O 1s of atom 122", "is": "the most changed O within 4 Å", "neighbours_(and_how_many_O_each_metal_has)": "Ga at 1.93 Å (4 O), In at 2.18 Å (5 O), In at 2.24 Å (6 O), In at 2.24 Å (5 O)", "from_the_defect_Å": 2.46, "in_the_perfect_film": "Ga at 1.95 Å (5 O), In at 2.14 Å (5 O), In at 2.21 Å (6 O), In at 2.22 Å (6 O)", "moved_from_there_Å": 0.17, "initial-state_shift_in_r²SCAN_eV": 1.19, "of_which_the_change_from_the_perfect_film_eV": 0.43, "shift_with_the_hole_eV": {"r²SCAN": 0.91, "LAK": 0.94, "HSE06": 0.96}}, {"line": "Ga 2p of atom 22", "is": "the nearest metal to an H on metal", "neighbours": "O at 1.83, 1.85 and 1.89 Å; H at 1.61 Å; nearest metal Ga at 2.98 Å", "from_the_defect_Å": 1.61, "in_the_perfect_film": "O at 1.84, 1.84, 1.86 and 1.90 Å; nearest metal Ga at 2.97 Å", "moved_from_there_Å": 0.04, "initial-state_shift_in_r²SCAN_eV": 0.12, "of_which_the_change_from_the_perfect_film_eV": 0.39, "shift_with_the_hole_eV": {"r²SCAN": -0.08, "LAK": -0.07, "HSE06": -0.1}}], "other_atoms_within_4_Å": {"columns": "the atom (and its neighbours), its distance from the defect in Å, its initial-state shift in r²SCAN, and the change in that from the perfect film, in eV", "rows": ["In 2 (5 O and 1 H, was 6 O) 2.02 0.31 0.57", "Ga 25 (4 O, was 5 O) 2.50 0.25 0.14", "Zn 68 (4 O, was 5 O) 2.59 0.51 0.22", "O 133 (InGa2) 2.62 0.15 0.34", "O 110 (Ga2Zn) 2.67 0.04 0.22", "O 106 (In2Ga) 2.78 -0.30 0.03", "O 155 (In2GaZn) 2.82 0.48 0.25", "O 125 (InGa2) 2.83 -0.23 0.12", "O 72 (In3Zn) 2.91 -0.28 0.07", "O 73 (Ga3) 3.09 0.07 0.06", "O 103 (InGa2Zn) 3.10 0.28 0.06", "O 120 (In4) 3.19 0.14 0.16", "O 138 (In2Ga) 3.21 -0.23 0.14", "O 107 (In2Ga2) 3.66 -0.01 0.04", "In 12 (5 O) 3.66 0.07 0.05", "Ga 48 (5 O) 3.74 -0.04 0.11", "In 15 (6 O) 3.78 0.41 0.12", "Ga 20 (6 O) 3.80 -0.44 0.06", "In 8 (6 O) 3.81 -0.34 0.06", "In 9 (5 O) 3.95 0.08 0.14"]}, "initial-state_shifts_in_r²SCAN_of_the_cell's_98_O": {"mean_change_from_the_perfect_film_of_the_12_within_4_Å_eV": 0.16, "greatest_eV": {"here": 1.19, "at_the_same_sites_in_the_perfect_film": 0.86}, "number_over_+0.8_eV": {"here": 2, "at_the_same_sites_in_the_perfect_film": 1}}, "rough_addition_to_the_shifts_beside_the_defect_if_it_were_alone,_with_no_background_or_free_carriers,_as_a_point_charge_in_the_film's_calculated_static_permittivity_eV": 0.21, "mean_seconds_for_one_hole_on_16_vCPUs,_with_the_last_two_starting_from_r²SCAN's_orbitals": {"the start in PBEsol": 254, "r²SCAN": 494, "LAK": 524, "HSE06": 2934}, "run_times": ["r²SCAN ground state, with core levels and field gradients, in VASP, 2 runs (171 atoms): 647 to 829 s each on 16 vCPUs (AMD EPYC, Intel Xeon).", "single points with a core hole in r²SCAN, then LAK, then HSE06, in VASP, 2 runs (171 atoms): 3,840 to 4,579 s each on 16 vCPUs (AMD EPYC).", "LAK ground state, with core levels and field gradients, in VASP (171 atoms): 1,044 s on 16 vCPUs (AMD EPYC).", "HSE06 ground state, with core levels and field gradients, in VASP (171 atoms): 4,015 s on 16 vCPUs (AMD EPYC)."]}